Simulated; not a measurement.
{"formula": "CsK2HgBr5", "space_group": "Immm", "property": "spin–orbit splittings at the band edges", "method": {"name": "r²SCAN with spin–orbit coupling", "program": "dft", "known_error": "In our tests on 11 semiconductors with no atom heavier than tellurium, r²SCAN's split-off energies were typically 5% under the measured ones (in Carrier and Wei, arXiv:cond-mat/0403409), while its gaps are usually too narrow, and its spin splittings have had only one test against measurement (Sakano et al., arXiv:1205.3005)."}, "notes": ["The bands, and so the gap, were made self-consistent with spin–orbit coupling, with no atom moved.", "The crystal has an inversion, which with time reversal keeps every level twofold, so no band's spins are split.", "Coordinates of k are in the reciprocal axes of the conventional cell.", "The remaining notes are on the crystal's structure and ground state.", "The gap of a halide in r²SCAN+rVV10 is typically 25 to 35% too narrow, by our tests."], "values": {"r²SCAN_gap_without_the_coupling_eV": 1.82, "r²SCAN_gap_with_the_coupling_eV": 1.79, "valence_top_at": "zone-boundary point k = (0.5, 0.5, 0)", "conduction_bottom_at": "Γ", "valence_spin_splitting_meV": 0, "valence_spin_splitting_coefficient_α_eV_Å": 0, "conduction_spin_splitting_meV": 0, "conduction_spin_splitting_coefficient_α_eV_Å": 0}, "structure": {"cell": {"a": 5.371, "b": 7.811, "c": 15.606}, "sites": [["Cs", "2a", 0, 0, 0], ["K", "4j", 0.5, 0, 0.2962], ["Hg", "2c", 0.5, 0.5, 0], ["Br", "2d", 0.5, 0, 0.5], ["Br", "8l", 0, 0.2483, 0.3677]], "relaxed_in": "r²SCAN+rVV10", "starting_structure": "a calculated one from the Alexandria database"}, "ground_state": {"method": "r²SCAN+rVV10", "program": "dft", "energy_above_hull_meV_per_atom": 36, "magnetic_order": "none"}, "notes_on_the_results": {"notes": ["Without the coupling, neither edge is a threefold level that lies clear of the other bands, so no split-off energy is given."]}, "run_times": {"this_property": ["r²SCAN single point, 2 runs (9 atoms): 7 s (24 k-points) and 21 s (135 k-points) on 4 vCPUs (Intel Xeon).", "r²SCAN single point with band energies, 3 runs (9 atoms, 24 k-points): from 7 s (bands at 24 k-points) to 11 s (bands at 15 k-points) on 4 vCPUs, summing to 27 s.", "r²SCAN+SOC single point with band energies (9 atoms, 24 k-points, with a search for the band edges over many further k-points): 17 s on 16 vCPUs (Intel Xeon).", "Together these used 8.2 vCPU-minutes."]}}